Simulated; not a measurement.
{"formula": "K2NaCa2TiSi7O19(OH)", "space_group": "P-1", "property": "electric field gradients and quadrupole couplings", "method": {"name": "r²SCAN", "program": "dft", "known_error": "In our tests on 74 crystals, 83 quadrupole couplings of various elements lay typically 10% from the measured ones, and within 25% four times in five, though small ones can be far off."}, "notes": ["The gradients are for atoms at rest. Vzz is the tensor's principal value of largest size. A coupling is the size of eQVzz/h, for the isotope's tabulated quadrupole moment Q (Stone, IAEA, INDC(NDS)-0833, 2021). A site's number counts its element's sites in the structure's order.", "Our tests had no ²H. Where water or a CH₃, NH₃ or NH₄ group turns, a measured coupling is an average, and can be far smaller.", "The remaining notes are on the crystal's structure and ground state.", "In a wide-gap oxide of Ti, V, Nb, Ta, Mo or W, the gap in r²SCAN is typically 0 to 15% below the measured edge of absorption, by our tests."], "caution": "Some of these results are doubtful; see the notes after them.", "values": {"sites": {"K1": {"Vzz_1e21_V_per_m2": -0.8, "asymmetry": 0.75, "isotope": "39K", "quadrupole_coupling_size_MHz": 1.16, "highest_NQR_line_MHz": 0.633}, "K2": {"Vzz_1e21_V_per_m2": 0.49, "asymmetry": 0.12, "isotope": "39K", "quadrupole_coupling_size_MHz": 0.708, "highest_NQR_line_MHz": 0.355}, "Na": {"Vzz_1e21_V_per_m2": 1.72, "asymmetry": 0.98, "isotope": "23Na", "quadrupole_coupling_size_MHz": 4.32, "highest_NQR_line_MHz": 2.48}, "Ca1": {"Vzz_1e21_V_per_m2": -1.53, "asymmetry": 0.49, "isotope": "43Ca", "quadrupole_coupling_size_MHz": 1.51, "highest_NQR_line_MHz": 0.315}, "Ca2": {"Vzz_1e21_V_per_m2": -2.2, "asymmetry": 0.92, "isotope": "43Ca", "quadrupole_coupling_size_MHz": 2.17, "highest_NQR_line_MHz": 0.422}, "Ti": {"Vzz_1e21_V_per_m2": -1.65, "asymmetry": 0.41, "isotope": "49Ti", "quadrupole_coupling_size_MHz": 9.86, "highest_NQR_line_MHz": 2.08}, "H": {"Vzz_1e21_V_per_m2": 3.58, "asymmetry": 0.07, "isotope": "2H", "quadrupole_coupling_size_MHz": 0.247, "highest_NQR_line_MHz": 0.19}, "Si1": {"Vzz_1e21_V_per_m2": -2.24, "asymmetry": 0.53}, "Si2": {"Vzz_1e21_V_per_m2": -3.18, "asymmetry": 0.65}, "Si3": {"Vzz_1e21_V_per_m2": -3.38, "asymmetry": 0.12}, "Si4": {"Vzz_1e21_V_per_m2": -3.39, "asymmetry": 0.11}, "Si5": {"Vzz_1e21_V_per_m2": -1.7, "asymmetry": 0.96}, "Si6": {"Vzz_1e21_V_per_m2": -3.73, "asymmetry": 0.58}, "Si7": {"Vzz_1e21_V_per_m2": -3.62, "asymmetry": 0.21}, "O1": {"Vzz_1e21_V_per_m2": 7.52, "asymmetry": 0.5, "isotope": "17O", "quadrupole_coupling_size_MHz": 4.66, "highest_NQR_line_MHz": 1.34}, "O2": {"Vzz_1e21_V_per_m2": 5.71, "asymmetry": 0.09, "isotope": "17O", "quadrupole_coupling_size_MHz": 3.54, "highest_NQR_line_MHz": 1.06}, "O3": {"Vzz_1e21_V_per_m2": 4.84, "asymmetry": 0.65, "isotope": "17O", "quadrupole_coupling_size_MHz": 3.0, "highest_NQR_line_MHz": 0.84}, "O4": {"Vzz_1e21_V_per_m2": 7.85, "asymmetry": 0.35, "isotope": "17O", "quadrupole_coupling_size_MHz": 4.86, "highest_NQR_line_MHz": 1.42}, "O5": {"Vzz_1e21_V_per_m2": 7.21, "asymmetry": 0.42, "isotope": "17O", "quadrupole_coupling_size_MHz": 4.46, "highest_NQR_line_MHz": 1.3}, "O6": {"Vzz_1e21_V_per_m2": -0.64, "asymmetry": 0.44, "isotope": "17O", "quadrupole_coupling_size_MHz": 0.398, "highest_NQR_line_MHz": 0.115}, "O7": {"Vzz_1e21_V_per_m2": 4.12, "asymmetry": 0.23, "isotope": "17O", "quadrupole_coupling_size_MHz": 2.55, "highest_NQR_line_MHz": 0.758}, "O8": {"Vzz_1e21_V_per_m2": 4.24, "asymmetry": 0.08, "isotope": "17O", "quadrupole_coupling_size_MHz": 2.63, "highest_NQR_line_MHz": 0.787}, "O9": {"Vzz_1e21_V_per_m2": 8.22, "asymmetry": 0.12, "isotope": "17O", "quadrupole_coupling_size_MHz": 5.09, "highest_NQR_line_MHz": 1.52}, "O10": {"Vzz_1e21_V_per_m2": 8.25, "asymmetry": 0.18, "isotope": "17O", "quadrupole_coupling_size_MHz": 5.11, "highest_NQR_line_MHz": 1.52}, "O11": {"Vzz_1e21_V_per_m2": 10.8, "asymmetry": 0.59, "isotope": "17O", "quadrupole_coupling_size_MHz": 6.68, "highest_NQR_line_MHz": 1.89}, "O12": {"Vzz_1e21_V_per_m2": 5.43, "asymmetry": 0.55, "isotope": "17O", "quadrupole_coupling_size_MHz": 3.36, "highest_NQR_line_MHz": 0.957}, "O13": {"Vzz_1e21_V_per_m2": 4.33, "asymmetry": 0.17, "isotope": "17O", "quadrupole_coupling_size_MHz": 2.68, "highest_NQR_line_MHz": 0.799}, "O14": {"Vzz_1e21_V_per_m2": 5.24, "asymmetry": 0.3, "isotope": "17O", "quadrupole_coupling_size_MHz": 3.24, "highest_NQR_line_MHz": 0.956}, "O15": {"Vzz_1e21_V_per_m2": 8.14, "asymmetry": 0.36, "isotope": "17O", "quadrupole_coupling_size_MHz": 5.04, "highest_NQR_line_MHz": 1.48}, "O16": {"Vzz_1e21_V_per_m2": 7.66, "asymmetry": 0.4, "isotope": "17O", "quadrupole_coupling_size_MHz": 4.74, "highest_NQR_line_MHz": 1.38}, "O17": {"Vzz_1e21_V_per_m2": 4.35, "asymmetry": 0.34, "isotope": "17O", "quadrupole_coupling_size_MHz": 2.69, "highest_NQR_line_MHz": 0.791}, "O18": {"Vzz_1e21_V_per_m2": 4.3, "asymmetry": 0.15, "isotope": "17O", "quadrupole_coupling_size_MHz": 2.66, "highest_NQR_line_MHz": 0.796}, "O19": {"Vzz_1e21_V_per_m2": 7.65, "asymmetry": 0.35, "isotope": "17O", "quadrupole_coupling_size_MHz": 4.74, "highest_NQR_line_MHz": 1.39}, "O20": {"Vzz_1e21_V_per_m2": 7.63, "asymmetry": 0.36, "isotope": "17O", "quadrupole_coupling_size_MHz": 4.72, "highest_NQR_line_MHz": 1.38}}}, "structure": {"cell": {"a": 7.067, "b": 10.408, "c": 12.172, "alpha": 92.67, "beta": 90.61, "gamma": 99.13}, "sites": [["K", "2i", 0.218, 0.3361, 0.0982], ["K", "2i", 0.2733, 0.5513, 0.6514], ["Na", "2i", 0.3893, 0.0219, 0.8909], ["Ca", "2i", 0.0886, 0.8795, 0.4069], ["Ca", "2i", 0.4096, 0.1247, 0.5799], ["Ti", "2i", 0.1022, 0.9863, 0.0999], ["H", "2i", 0.2993, 0.7409, 0.8284], ["Si", "2i", 0.0039, 0.3163, 0.8181], ["Si", "2i", 0.1259, 0.8695, 0.6916], ["Si", "2i", 0.1965, 0.3159, 0.4156], ["Si", "2i", 0.2659, 0.6029, 0.3508], ["Si", "2i", 0.2805, 0.7244, 0.0094], ["Si", "2i", 0.4239, 0.1284, 0.2992], ["Si", "2i", 0.4323, 0.31, 0.8137], ["O", "2i", 0.0039, 0.7242, 0.656], ["O", "2i", 0.0503, 0.9194, 0.8067], ["O", "2i", 0.0585, 0.8349, 0.2144], ["O", "2i", 0.068, 0.5933, 0.2766], ["O", "2i", 0.0895, 0.6439, 0.0651], ["O", "2i", 0.1181, 0.0986, 0.986], ["O", "2i", 0.126, 0.9659, 0.5932], ["O", "2i", 0.1876, 0.2574, 0.5336], ["O", "2i", 0.2324, 0.368, 0.8307], ["O", "2i", 0.239, 0.475, 0.4256], ["O", "2i", 0.27, 0.6725, 0.8805], ["O", "2i", 0.2894, 0.8785, 0.0271], ["O", "2i", 0.3046, 0.7317, 0.4276], ["O", "2i", 0.3348, 0.0826, 0.1799], ["O", "2i", 0.3419, 0.836, 0.7172], ["O", "2i", 0.3672, 0.2721, 0.3381], ["O", "2i", 0.3778, 0.0299, 0.3962], ["O", "2i", 0.4093, 0.1678, 0.7613], ["O", "2i", 0.4379, 0.5836, 0.2641], ["O", "2i", 0.4679, 0.6737, 0.0627]], "relaxed_in": "r²SCAN", "starting_structure": "a measured one from the Crystallography Open Database"}, "ground_state": {"method": "r²SCAN", "program": "dft", "energy_above_hull_meV_per_atom": 0, "magnetic_order": "none"}, "notes_on_the_results": {"notes": ["Where the asymmetry is near 1, Vzz's sign and axis say little."]}, "run_times": {"this_property": ["r²SCAN single point with electric field gradients (68 atoms, 48 k-points): 60 s on 16 vCPUs (Intel Xeon)."]}}